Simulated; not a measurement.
{"formula": "V2Si2O7", "space_group": "P-1", "property": "Bader charges", "method": {"name": "r²SCAN+U (U = 1 eV on V), with Bader's analysis of the density", "program": "our DFT code", "known_error": "In our tests on over 100 crystals, our DFT code's and VASP's mean charges of an element differed by 0.01 e in the median, and by about 0.3 e at most, in perchlorates, where our DFT code's match a calculation with all the electrons."}, "notes": ["Sites are numbered by element in the order of the structure's list, and are given only where an element's atoms differ by 0.05 e or more.", "A Bader charge is not an oxidation state: in a salt it's usually smaller, and in an alloy it also counts how the atoms share the space.", "Our own script averages the atoms' charges, and gives any maximum of the density on a bond between two like atoms of a non-metal or metalloid to those atoms.", "The remaining notes are on the crystal's structure and ground state.", "In our tests on oxides, the gap in r²SCAN with a U missed measured ones by 0.5 eV on average, and was about as often too wide as too narrow.", "r²SCAN+U can choose the wrong magnetic order, or give one to a crystal that really has none."], "caution": "The crystal's structure or ground state is in some doubt; see the notes after the results.", "structure": {"cell": {"a": 4.639, "b": 5.112, "c": 5.32, "alpha": 105.67, "beta": 96.41, "gamma": 97.98}, "sites": [["V", "2i", 0.4905, 0.3236, 0.6914], ["Si", "2i", 0.095, 0.7724, 0.7707], ["O", "1a", 0, 0, 0], ["O", "2i", 0.2252, 0.4027, 0.3922], ["O", "2i", 0.2888, 0.9319, 0.6031], ["O", "2i", 0.2901, 0.5921, 0.9131]], "relaxed_in": "r²SCAN+U (U = 1 eV on V)", "starting_structure": "a calculated one from the Alexandria database"}, "values": {"mean_charges_e": {"V": 2.01, "Si": 3.34, "O": -1.53}, "charges_of_unlike_sites_e": {"O1": -1.7, "O2": -1.49, "O3": -1.52, "O4": -1.48}, "mean_basin_volumes_Å3": {"V": 8.7, "Si": 2.7, "O": 13.7}}, "ground_state": {"method": "r²SCAN+U", "program": "our DFT code", "energy_above_hull_meV_per_atom": 44, "magnetic_order": "antiferromagnetic"}, "notes_on_the_results": {"notes": ["The remaining notes are on the crystal's structure and ground state.", "Learned potentials relaxed some other structures of this formula and put them higher, and DFT didn't calculate them, so one may still be lower."]}, "run_times": {"this_property": ["Our DFT code, r²SCAN+U single point with Bader charges (22 atoms, 168 k-points, spin-polarised): 33 s on 16 vCPUs (AMD EPYC)."]}}